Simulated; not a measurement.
{"formula": "Sc5Sn4", "space_group": "P6_3/mcm", "property": "magnetic ground state among collinear orders", "method": {"name": "r²SCAN", "program": "dft", "known_error": "On metals with no moment on V to Ni or in an f shell in our tests, it told rightly whether a magnet has a net moment or is an antiferromagnet in 4 of 7, gave moments to 7 of 18 that have no magnetic order, and made weak magnets' moments several times too large. Its competing phases and elements may have used any of our builds. Put on one zero, their energies agreed within 0.13 meV per atom in nine of ten, but about one magnetic run in fifty ended in another state."}, "notes": ["The moments are spins alone, and a site's is that within a sphere whose radius is about 0.4 of its atom's shortest bond.", "A label such as Sc1 counts that element's sites, in the structure's order.", "The values with spin–orbit coupling rest on a further run, with no atom moved and the spins started along c. All the others leave it out."], "caution": "Some of these results are doubtful; see the notes after them.", "values": {"magnetic_order": "antiferromagnetic", "kind_of_order_is_decided_in_this_method": true, "net_moment_μB_per_formula_unit": 0.0, "site_moments_μB": {"Sc1": [0.31, -0.31]}, "with_spin_orbit": {"sizes_of_spin_moments_μB": {"Sc": {"from": 0.0, "to": 0.29}}}, "without_it_on_the_same_k_points": {"sizes_of_spin_moments_μB": {"Sc": {"from": 0.0, "to": 0.29}}}, "list_of_orders": [{"order": "the ground state's order (spins opposed in all of the Sc1–Sc1 pairs at 5.09 Å)", "energy_meV_per_magnetic_atom": -7.6}, {"order": "spins opposed in 2/3 of the Sc1–Sc1 pairs at 5.09 Å", "energy_meV_per_magnetic_atom": -7.3}, {"order": "spins opposed in 1/3 of the Sc1–Sc1 pairs at 5.09 Å", "energy_meV_per_magnetic_atom": -2.6}, {"order": "parallel spins", "energy_meV_per_magnetic_atom": 0}]}, "structure": {"cell": {"a": 8.816, "c": 6.163}, "sites": [["Sc", "4d", "1/3", "2/3", 0], ["Sc", "6g", 0.2715, 0, 0.25], ["Sn", "2b", 0, 0, 0], ["Sn", "6g", 0.6106, 0, 0.25]], "relaxed_in": "r²SCAN", "starting_structure": "a calculated one from the Open Quantum Materials Database"}, "ground_state": {"method": "r²SCAN", "program": "dft", "energy_above_hull_meV_per_atom": 42}, "notes_on_the_results": {"notes": ["By their coarse meshes of k-points, the list's energies can be several meV off.", "Another structure of this formula, one built by analogy with a form of Y₅Sn₄, in space group Pnma, lies 39 meV per atom below the crystal.", "Spins are parallel out to 3.08 Å, and opposed in all of the Sc1–Sc1 pairs at 5.09 Å and in all at 5.95 Å. The spins form alternating (100) layers, 2.5 to 5.1 Å apart. DFT often gives a metal weak moments that the real one lacks, so this one's may not be real.", "This is the lowest state found from 14 collinear starts. The list's distances and energies, per magnetic atom, are from rougher runs with fewer k-points, on the structure relaxed from parallel spins. With the full k-points, and relaxed only where that promised a gain, this state lies 9.0 meV per magnetic atom below parallel spins. Relaxing this order promised next to no gain, so its structure is the one to which the parallel start relaxed. The list leaves out the state without moments, which lies at +1.9. The atoms that count as magnetic here are 2/5 of the Sc."]}}